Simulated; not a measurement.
{"formula": "ZrSiO4", "space_group": "I4_1/amd", "property": "a dopant's or impurity's charge states, levels and formation energy", "of": {"defect": "K on Zr's site"}, "series": ["Guests on Zr's site in ZrSiO4 (I4_1/amd)", "K on Zr's site in different crystals"], "results": {"r²SCAN": {"method": {"name": "r²SCAN supercell at one k-point, searched from several starting structures in PBEsol, corrected for its size, and set against HSE06's band edges", "program": "VASP 6.6.1 for the supercells and the alignment of the band edges, and our DFT code for the host's permittivities, gap in HSE06 and competing phases, with our own scripts for the search, the relaxations and the size correction", "known_error": "As it's run here, against 16 measured levels of s and p elements on a site (12 in Si or Ge), this method was 0.09 eV off on average, or 7% of the gap (34% at worst), where guessing mid-gap is 31% off. That passed our mark. It gave no value for 2 more. The tests of the method as it's run here weren't blind: the calculation, and our rules for which values count, were refined after results on those cases had been seen, though nothing was fitted to them. Formation energies were checked only for 8 interstitial 3d metals in Si, and were 0.43 eV (16%) from measured ones on average, and mostly too low.", "formation_energies": "They are VASP's, and aren't shifted to our DFT code's, since no repeat in that code gave one. Only one of the host's elements is set by our DFT code's formation energy of the host. VASP's PAW files here are lighter, and on 247 binary compounds such files' formation energies differed from our DFT code's by 2% on average, but by up to 0.6 eV an ion in oxides."}, "values": {"stable_charges": null, "transition_levels": null, "formation_energy_with_fermi_level_at_valence_band_top_eV": null, "formation_energy_with_fermi_level_in_mid_gap_eV": null}}, "HSE06": {"method": {"name": "HSE06 supercell at one k-point, with the atoms relaxed from where r²SCAN left them after a search in PBEsol, and also from where the other hybrid did, and corrected for its size", "program": "Our DFT code, after the semilocal runs in VASP 6.6.1, with our own scripts for the search, the relaxations and the size correction", "known_error": "As it's run here, against 18 measured levels of s and p elements on a site (13 in Si or Ge), this method was 0.08 eV off on average, or 9% of the gap (36% at worst), and mostly too high, where guessing mid-gap is 32% off. That passed our mark. The tests of the method as it's run here weren't blind: the calculation, and our rules for which values count, were refined after results on those cases had been seen, though nothing was fitted to them."}, "values": {"stable_charges": null, "transition_levels": null}}, "DD-RSH-CAM": {"method": {"name": "DD-RSH-CAM supercell at one k-point, with the atoms relaxed from where r²SCAN left them after a search in PBEsol, and also from where the other hybrid did, and corrected for its size", "program": "Our DFT code, after the semilocal runs in VASP 6.6.1, with our own scripts for the search, the relaxations and the size correction", "known_error": "As it's run here, against 16 measured levels of s and p elements on a site (13 in Si or Ge), this method was 0.10 eV off on average, or 10% of the gap (42% at worst), and mostly too high, where guessing mid-gap is 31% off. That passed our mark. It gave no value for 2 more. The tests of the method as it's run here weren't blind: the calculation, and our rules for which values count, were refined after results on those cases had been seen, though nothing was fitted to them."}, "values": {"stable_charges": null, "transition_levels": null}}}, "agreement": "No functional gave this defect settled charges or levels, so there are none to compare.", "explaining_quantities": {"about": "These are for the first supercell, and the charges that came out stable, except those whose energy is only an estimate. Each functional relaxes from the last one's structure, and stops once it's predicted to gain under 8 meV more (16 in r²SCAN, after its first step), so distances may be a few hundredths of an Å off its own minimum, or still the last one's. One k-point can split bonds that should be equal, by as much as 6% for a soft centre in a narrow gap, and so a splitting of that size doesn't show a real distortion. A guest's move off its site may be false too. Orbitals are Kohn–Sham ones at the supercell's one k-point, which misses the band edges, and count from that functional's own valence-band top with no correction for the cell's charge, so they aren't transition levels. The nearest atoms needn't all be bonded.", "host_band_edges_on_r²SCAN's_structure_with_the_mean_potentials_aligned": {"r²SCAN": {"valence_band_top_eV": 0.0, "conduction_band_bottom_eV": 5.23}, "HSE06": {"valence_band_top_eV": -0.82, "conduction_band_bottom_eV": 5.63}}, "r²SCAN": {"moments_and_shares": "within VASP's atomic spheres", "nearest_atoms_of_the_replaced_atom_Å": {"O": [2.13, 2.13, 2.13, 2.13, 2.28, 2.28, 2.28, 2.28]}, "by_charge": {"-1": {"is_settled": false, "nearest_atoms_Å": {"O": [2.29, 2.28, 2.33, 2.38, 2.45, 2.51, 2.54, 2.56]}, "guest_off_its_site_Å": 0.19, "largest_move_of_a_host_atom_Å": 0.92, "the_cell's_moment_μB": 0, "highest_filled_orbital": {"eV": 0.19, "percent_on_the_guest": 3}, "lowest_empty_orbital": {"eV": 3.46, "percent_on_the_guest": 0}}, "-2": {"is_settled": false, "nearest_atoms_Å": {"O": [2.32, 2.32, 2.32, 2.32, 2.52, 2.52, 2.52, 2.53]}, "guest_off_its_site_Å": 0.02, "largest_move_of_a_host_atom_Å": 0.26, "percent_of_the_trapped_carrier_on_the_guest": 3}, "-3": {"is_settled": false, "nearest_atoms_Å": {"O": [2.33, 2.33, 2.33, 2.33, 2.54, 2.54, 2.54, 2.54]}, "guest_off_its_site_Å": 0.0, "largest_move_of_a_host_atom_Å": 0.27, "the_cell's_moment_μB": 0, "highest_filled_orbital": {"eV": 0.26, "percent_on_the_guest": 3}, "lowest_empty_orbital": {"eV": 5.21, "percent_on_the_guest": 0}}}}, "HSE06": {"moments_and_shares": "Hirshfeld's and Voronoi's, in our DFT code", "nearest_atoms_of_the_replaced_atom_Å": {"O": [2.14, 2.14, 2.14, 2.14, 2.27, 2.27, 2.27, 2.27]}, "by_charge": {"+1": {"is_settled": false, "nearest_atoms_Å": {"O": [2.36, 2.37, 2.38, 2.42, 2.43, 2.54, 2.55, 2.57]}, "guest_off_its_site_Å": 0.35, "largest_move_of_a_host_atom_Å": 0.91, "the_cell's_moment_μB": 2, "moment_on_the_guest_μB": 0.04, "highest_filled_orbital": {"eV": 0.06, "percent_on_the_guest": 0}, "lowest_empty_orbital": {"eV": 1.81, "percent_on_the_guest": 2}}, "-1": {"is_settled": false, "nearest_atoms_Å": {"O": [2.29, 2.3, 2.33, 2.39, 2.45, 2.53, 2.54, 2.58]}, "guest_off_its_site_Å": 0.2, "largest_move_of_a_host_atom_Å": 0.96, "the_cell's_moment_μB": 0, "highest_filled_orbital": {"eV": 0.18, "percent_on_the_guest": 2}, "lowest_empty_orbital": {"eV": 5.66, "percent_on_the_guest": 0}}, "-3": {"is_settled": false, "nearest_atoms_Å": {"O": [2.34, 2.34, 2.34, 2.34, 2.55, 2.55, 2.55, 2.55]}, "guest_off_its_site_Å": 0.0, "largest_move_of_a_host_atom_Å": 0.28, "the_cell's_moment_μB": 0, "highest_filled_orbital": {"eV": 0.25, "percent_on_the_guest": 2}, "lowest_empty_orbital": {"eV": 6.42, "percent_on_the_guest": 0}}}}, "DD-RSH-CAM": {"moments_and_shares": "Hirshfeld's and Voronoi's, in our DFT code", "nearest_atoms_of_the_replaced_atom_Å": {"O": [2.14, 2.14, 2.14, 2.14, 2.27, 2.27, 2.27, 2.27]}, "by_charge": {"+1": {"is_settled": false, "nearest_atoms_Å": {"O": [2.38, 2.39, 2.39, 2.43, 2.43, 2.54, 2.56, 2.59]}, "guest_off_its_site_Å": 0.34, "largest_move_of_a_host_atom_Å": 0.94, "the_cell's_moment_μB": 2, "moment_on_the_guest_μB": 0.03, "highest_filled_orbital": {"eV": 0.08, "percent_on_the_guest": 0}, "lowest_empty_orbital": {"eV": 4.03, "percent_on_the_guest": 1}}, "0": {"is_settled": false, "nearest_atoms_Å": {"O": [2.31, 2.33, 2.35, 2.43, 2.44, 2.52, 2.55, 2.57]}, "guest_off_its_site_Å": 0.23, "largest_move_of_a_host_atom_Å": 0.98, "the_cell's_moment_μB": 1, "moment_on_the_guest_μB": 0.03, "highest_filled_orbital": {"eV": 0.12, "percent_on_the_guest": 1}, "lowest_empty_orbital": {"eV": 4.06, "percent_on_the_guest": 3}}, "-1": {"is_settled": false, "nearest_atoms_Å": {"O": [2.31, 2.31, 2.33, 2.41, 2.44, 2.54, 2.55, 2.59]}, "guest_off_its_site_Å": 0.21, "largest_move_of_a_host_atom_Å": 0.99, "the_cell's_moment_μB": 0, "highest_filled_orbital": {"eV": 0.17, "percent_on_the_guest": 2}, "lowest_empty_orbital": {"eV": 7.54, "percent_on_the_guest": 0}}, "-2": {"is_settled": false, "nearest_atoms_Å": {"O": [2.36, 2.36, 2.37, 2.41, 2.53, 2.53, 2.54, 2.55]}, "guest_off_its_site_Å": 0.04, "largest_move_of_a_host_atom_Å": 0.31, "the_cell's_moment_μB": 1, "moment_on_the_guest_μB": 0.02, "highest_filled_orbital": {"eV": 0.28, "percent_on_the_guest": 2}, "lowest_empty_orbital": {"eV": 3.94, "percent_on_the_guest": 3}}, "-3": {"is_settled": false, "nearest_atoms_Å": {"O": [2.35, 2.36, 2.35, 2.35, 2.54, 2.54, 2.54, 2.54]}, "guest_off_its_site_Å": 0.0, "largest_move_of_a_host_atom_Å": 0.28, "the_cell's_moment_μB": 0, "highest_filled_orbital": {"eV": 0.27, "percent_on_the_guest": 2}, "lowest_empty_orbital": {"eV": 7.94, "percent_on_the_guest": 0}}}}}, "structure": {"host": {"relaxed_in": "r²SCAN", "relaxed_by": "our DFT code", "origin_choice": 2, "cell": {"a": 6.623, "c": 5.988}, "sites": [["Zr", "4a", 0, 0.75, 0.125], ["Si", "4b", 0, 0.25, 0.375], ["O", "16h", 0, 0.066, 0.1958]], "starting_structure": "a measured one from the Crystallography Open Database"}, "defect_in_r²SCAN": {"supercell_vectors_Å": [[6.623, -6.623, 5.988], [6.623, 6.623, 5.988], [-6.623, -6.623, 5.988]], "the_16_nearest_atoms_from_the_guest_by_charge_Å": {"-1, not settled": [["O", 0.26, -2.25, 0.31], ["O", -2.24, 0.18, -0.41], ["O", 1.93, 0.64, -1.14], ["O", 0.17, 2.36, 0.27], ["O", -1.19, 0.09, 2.14], ["O", 1.48, 0.08, 2.03], ["O", 0.89, 1.19, -2.06], ["O", 0.17, -1.32, -2.18], ["Si", 0.17, 0.09, 2.98], ["Si", 0.31, -0.07, -3.11], ["Zr", -3.12, 0.13, 1.47], ["Zr", 0.16, -3.24, -1.51], ["Si", 0.18, -3.32, 1.47], ["Si", -3.33, 0.11, -1.55], ["Si", 0.15, 3.44, 1.44], ["Zr", 0.19, 3.46, -1.49]], "-2, not settled": [["O", 0.01, -2.29, 0.36], ["O", 0.0, 2.3, 0.31], ["O", -2.29, -0.01, -0.39], ["O", 2.29, 0.0, -0.4], ["O", 0.01, -1.33, -2.14], ["O", -1.33, -0.02, 2.14], ["O", 1.34, -0.01, 2.14], ["O", -0.03, 1.27, -2.19], ["Si", 0.0, -0.01, 3.0], ["Si", 0.0, -0.11, -3.11], ["Zr", -3.25, -0.01, 1.46], ["Zr", 3.26, -0.01, 1.46], ["Zr", 0.0, -3.29, -1.47], ["Si", 0.0, 3.38, 1.48], ["Zr", 0.0, 3.4, -1.45], ["Si", 0.0, -3.38, 1.5]], "-3, not settled": [["O", -2.3, 0.01, -0.37], ["O", -0.01, 2.3, 0.37], ["O", 2.3, 0.03, -0.37], ["O", 0.01, -2.3, 0.37], ["O", 0.0, -1.33, -2.16], ["O", 1.33, 0.0, 2.16], ["O", -1.34, 0.0, 2.16], ["O", 0.0, 1.34, -2.16], ["Si", 0.0, 0.0, -3.03], ["Si", 0.0, 0.0, 3.03], ["Zr", 3.25, 0.01, 1.47], ["Zr", 0.0, -3.25, -1.48], ["Zr", 0.0, 3.25, -1.47], ["Zr", -3.25, 0.0, 1.47], ["Si", 3.39, 0.01, -1.51], ["Si", 0.0, -3.39, 1.51]]}}}, "notes": {"on all the methods": ["Charges from +3 to −3 were calculated, in a supercell of 96 atoms whose images lie 11.1 Å apart. There, at one mean-value k-point, away from Γ, VASP relaxed 37 defect structures with PBEsol, and then, with r²SCAN, the best at each charge that the defect held. A relaxation stops, often at its first step in the second functional, once it is predicted to gain under 4 meV more in the first or 8 meV in the second (16 after its first step), and that gain is counted. One that runs out of steps may have up to 50 meV left. The size correction (after Kumagai and Oba) uses a static permittivity of 11.9 to 12.6 by axis.", "At a charge of +3 and +1 at least one starting structure didn't settle, or moved atoms too far out for this cell, and is left out.", "This K has no valence electron left to give once the defect's charge is −3, so at −1 the further holes are on the host's atoms.", "Only the nearest neighbours are listed, so longer bonds may be left out.", "Every value leaves out spin–orbit coupling, which in r²SCAN hardly changes the host's gap.", "The host was relaxed with its symmetry kept. On a coarser k-mesh that both codes took, VASP's gap with the supercell's PAW files differs from our DFT code's in HSE06 by +0.007 eV (+0.1%), and in DD-RSH-CAM by +0.024 eV (+0.3%).", "DD-RSH-CAM's share of exact exchange comes from the electronic permittivity in r²SCAN, and wasn't made self-consistent. Fitted to the screening in the random-phase approximation on r²SCAN's bands, its inverse range is 1.47 Å⁻¹.", "The search can miss a lower structure. In the quickest 59 settled defects of a random sample, twelve further random starting structures at each charge that they held lowered the least energy at some Fermi level by over 0.1 eV in 8, in r²SCAN's first supercell, and by up to 1.3 eV (26% of that gap). This record's search had no such random structures.", "To scale any error here, 0.1 eV is 1.6% of this crystal's gap in HSE06. The tests and other runs of ours that the methods' notes cite mostly used earlier builds of the programs."], "on r²SCAN": ["The band edges are HSE06's, by our DFT code, 6.4 eV apart, with the top placed by VASP. Aligned by the mean electrostatic potential, HSE06's valence-band top lies 0.82 eV below r²SCAN's, and its conduction-band bottom 0.40 eV above r²SCAN's, whose gap is 5.23 eV with the supercell's settings. Unless it is said below, a deep level stays put while those edges move, so its depth changes by that edge's shift.", "The defect's levels aren't settled, since at a charge of +3 and +1 a rearrangement reached the far half of the cell. Started from the same rearrangement, the perfect supercell gains nothing that matters in PBEsol, so the rearrangement is the defect's own, and reaches too far for this cell.", "The study goes on without counting those runs of the defect, so none of the numbers below is settled. That leaves no calculated state at a charge of +3, though one there may be stable. It may lie far lower, so any formation energy below may be far too high, and any charge beyond those that were calculated is a guess. As the Fermi level rises through the gap, the defect's charge goes from 0 to −1, then −2, then −3. (0/−1) isn't settled: at a charge of 0, its hole might trap itself in so polar a crystal, and no distortion that would trap it was calculated. (−1/−2) isn't settled: it comes out 0.82 eV above the valence-band top and 5.63 eV below the conduction-band bottom, but would move towards the trapped hole's level by as much as that one is too deep. The crossing (−1/−3) doesn't depend on that, and lies 1.28 eV above the valence-band top. (−2/−3) lies 1.74 eV above the valence-band top and 4.71 eV below the conduction-band bottom: its hole traps itself on a single O (one with 1 K, 1 Si and 1 Zr neighbours). That comes from the closed shell's own orbital, counted from the band edge, which avoids the self-interaction that spreads such a carrier. This level moves with that edge, so HSE06's shift is no part of its depth. It isn't known whether the defect can turn positive.", "At a charge of −3, it has 8 O at 2.33 to 2.54 Å, where Zr had 8 O at 2.14 to 2.27 Å. At a charge of −1, it has 8 O at 2.28 to 2.56 Å, where Zr had 8 O at 2.14 to 2.27 Å, and 2 O atoms have moved 0.7 to 0.9 Å off their sites, and two O have formed a bond of 1.50 Å. At a charge of −2 the defect has the trapped hole. 72% of its orbital is on one O, with 6% on another O nearby. The first O's bond to Si, of 1.59 Å, lengthens by 0.06 Å, its bond to Zr, of 2.03 Å, lengthens by 0.22 Å, and its bond to K, of 2.54 Å, shortens by 0.01 Å.", "Formation energy, not settled: 3.67 eV with the Fermi level in mid-gap (10.59 eV or less at the valence-band top and −6.01 eV at the conduction-band bottom), under the conditions of growth that favour the defect most, with chemical potentials, counted from the elements at 0 K, of −2.85 eV for K and −9.05 eV for Zr, in equilibrium with O₂ gas at 1000 K and 1 bar and solid K₂ZrSi₃O₉ from the Materials Project. Where the energy is below zero, the defect would form until it had moved the Fermi level.", "At a charge of −2 the defect can capture an electron from the conduction-band bottom, which frees 4.71 eV. Its luminescence isn't settled, since its levels aren't, so these numbers are only for information. The atoms then move, by 2.0 amu^½ Å in mass-weighted distance, and give 1.24 eV to phonons, so the emission peaks at 3.47 eV. Of that relaxation, 0.41 eV is the correction for the cell's size, mostly for the ions' polarisation beyond it. The motion and its forces are only those within the cell. By the forces that set off that motion, the phonons' mean energy is 74 meV, and so the Huang–Rhys factor is 17. That makes the band 0.71 eV wide at half its height in the cold, and 0.75 eV at 300 K. The two states' parabolas cross 2.4 eV up, which is the classical barrier to capture without light. Any error in HSE06's gap passes into these energies.", "These further numbers aren't settled. States at a charge of +3 and +1 aren't counted, since a rearrangement reached the far half of the cell. A state at a charge of 0 isn't counted, since this method can't put a further, loosely held hole on the same footing as the trapped first one. If they are counted, then by r²SCAN's own states, at +3, +1, 0, −1, −2 and −3, without the trapped one, (+1/0) lies 0.30 eV above the valence-band top, (0/−1) lies 0.32 eV above the valence-band top and the uncounted state at a charge of +3 misses being stable by 0.64 eV. A carrier in a wide orbital is counted from its band edge there, and moves with it from r²SCAN to HSE06. The energy of so spread a hole depends on the cell. At its one k-point, the perfect crystal's highest filled level lies 0.02 eV below the valence-band top.", "The chemical potentials rest on energies at 0 K in r²SCAN, by our DFT code, of the elements, the host and any competing phases, each relaxed within its symmetry and searched for lower magnetic states in small cells. Those phases were picked from lists of known and predicted crystals by earlier calculations and learned potentials' estimates, so one may have been missed. Unmeasured cells that seem to be only the host with a little of the guest weren't counted.", "The formation energy depends only on the difference between the two chemical potentials, and other pairs may give the same."], "on HSE06": ["The defect's levels aren't settled, since at a charge of +3 and +1 a rearrangement reached the far half of the cell. Started from the same rearrangement, the perfect supercell gains nothing that matters in PBEsol, so the rearrangement is the defect's own, and reaches too far for this cell. The study goes on without counting those runs of the defect, so none of the numbers below is settled. That leaves no calculated state at a charge of +3, though one there may be stable. It may lie far lower, so any formation energy below may be far too high, and any charge beyond those that were calculated is a guess.", "Our DFT code then relaxed the perfect cell and ten of the defect's structures in HSE06, on the same lattice. The perfect cell's atoms moved by up to 0.01 Å, which gained 0.01 eV, and the defect's structures were given the same moves beforehand. The valence-band top and the gap of 6.46 eV are HSE06's by our DFT code for the crystal's own cell, whose atoms were relaxed likewise, but on a k-mesh and with its symmetry kept. That widened the gap by 0.01 eV.", "At each structure's end our DFT code searched for a lower electronic state, with the net spin free. The atoms were held in that search, so it can miss a state that is lower only once they have moved. For the states that count it found none more than 0.03 eV lower.", "At a charge of +1 the defect was also relaxed from the structure and spin that it has in DD-RSH-CAM, which gave no clearly lower state that it holds tightly. At a charge of −2 the defect was also relaxed from the structure and spin that it has in DD-RSH-CAM, which gave the state that counts, whose gain on relaxing is from there.", "As the Fermi level rises through the gap, the defect's charge goes from +1 to −1, then −3. (+1/−1) isn't settled: at a charge of 0, its hole might trap itself in so polar a crystal, and no distortion that would trap it was calculated. Whatever that state's energy, the charges +1 and −1 cross 0.82 eV above the valence-band top and 5.64 eV below the conduction-band bottom, so the acceptor level is at least that deep. The charge of +1 may not be stable at all, since the state at a charge of 0 may lie lower. (−1/−3) lies 1.38 eV above the valence-band top and 5.08 eV below the conduction-band bottom. It takes more than one electron at once, but there the charge −2 lies 0.04 eV higher, so near that a negative U isn't shown.", "Counting from the valence-band top, the study from r²SCAN's energies, in HSE06's gap of 6.45 eV on r²SCAN's structure, has (0/−1) not settled; (−1/−2) unsettled at 0.82 eV; (−2/−3) at 1.74 eV. That study's energy at a charge of −2 isn't plain r²SCAN's, whose self-interaction tends to spread a carrier. The trapped hole's energy is taken from its orbital, as calculated in the same structure without that carrier.", "At a charge of −3, it has 8 O at 2.34 to 2.55 Å, where Zr had 8 O at 2.14 to 2.27 Å. At a charge of −1, it has 8 O at 2.29 to 2.58 Å, where Zr had 8 O at 2.14 to 2.27 Å, and 2 O atoms have moved 0.7 to 1.0 Å off their sites, and two O have formed a bond of 1.44 Å. At a charge of +1, with two unpaired electrons and 85% of the atoms' spin on four O, it has 8 O at 2.36 to 2.57 Å, where Zr had 8 O at 2.14 to 2.27 Å, and lies 0.3 Å off the site, and 2 O atoms have moved 0.7 to 0.9 Å off their sites, and two O have formed a bond of 1.45 Å.", "The defect's own relaxation in HSE06 gained 0.69 eV at +1, 0.06 eV at −1, 0.03 eV at −2 and 0.01 eV at −3. With self-interaction taken out, the study in r²SCAN traps a hole 1.74 eV from the valence-band top, at a charge of −2. Methods can differ by half an eV or more on such a carrier, even on one structure.", "At a charge of −1 the defect can capture an electron from the conduction-band bottom, which frees 5.04 eV. Its luminescence isn't settled, since its levels aren't, so these numbers are only for information. The atoms then move, by 7.6 amu^½ Å in mass-weighted distance, and give 4.90 eV to phonons, so the emission peaks at 0.14 eV. Of that relaxation, 0.33 eV is the correction for the cell's size, mostly for the ions' polarisation beyond it. The motion and its forces are only those within the cell. By the forces that set off that motion, the phonons' mean energy is 65 meV, and so the Huang–Rhys factor is 76. That makes the band 1.33 eV wide at half its height in the cold, and 1.44 eV at 300 K. The two states' parabolas cross 0.00 eV up, which is the classical barrier to capture without light. Any error in HSE06's gap passes into these energies. This capture is at the level (−1/−2), 1.42 eV above the valence-band top and 5.04 eV below the conduction-band bottom. That isn't among the levels above, since the state at a charge of −2 misses being stable by 0.04 eV where it comes nearest. In that state, with one unpaired electron and 86% of the atoms' spin on two O, it has 8 O at 2.34 to 2.56 Å, where Zr had 8 O at 2.14 to 2.27 Å.", "These further numbers aren't settled. States at a charge of +3 and +1 aren't counted, since a rearrangement reached the far half of the cell before the hybrid's own relaxation. A state at a charge of 0 isn't counted, since a carrier is held only weakly or loosely, and a distortion that wasn't calculated might trap it. If they are counted, then by HSE06's own states, at +3, +1, 0, −1, −2 and −3, (+3/+1) lies 0.27 eV above the valence-band top, (+1/0) lies 0.69 eV above the valence-band top, (0/−1) lies 0.94 eV above the valence-band top and the uncounted state at a charge of +1 misses being stable by 0.28 eV."], "on DD-RSH-CAM": ["The defect's levels aren't settled, since at a charge of +3 and +1 a rearrangement reached the far half of the cell. Started from the same rearrangement, the perfect supercell gains nothing that matters in PBEsol, so the rearrangement is the defect's own, and reaches too far for this cell. The study goes on without counting those runs of the defect, so none of the numbers below is settled. That leaves no calculated state at a charge of +3, though one there may be stable. It may lie far lower, so any formation energy below may be far too high, and any charge beyond those that were calculated is a guess.", "Our DFT code then relaxed the perfect cell and nine of the defect's structures in DD-RSH-CAM, on the same lattice. The perfect cell's atoms moved by up to 0.01 Å, which gained 0.12 eV, and the defect's structures were given the same moves beforehand. The valence-band top and the gap of 8.00 eV are DD-RSH-CAM's by our DFT code for the crystal's own cell, whose atoms were relaxed likewise, but on a k-mesh and with its symmetry kept. That narrowed the gap by 0.01 eV. DD-RSH-CAM's share of exact exchange falls from 100% at short range to 26% at long range, which is the inverse of the crystal's electronic permittivity, and is half way between at 0.3 Å. Where a band edge is made of d levels whose shell isn't full, DD-RSH-CAM's gap can be far too wide: by 1 to 3 eV in the monoxides from MnO to NiO (Liu et al., 2020, J. Phys.: Condens. Matter 32, 015502). In our tests it is 0.7 eV too wide in TiO₂, whose shell is empty, and in LiCoO₂, whose cobalt has no moment, it is 6.5 eV where HSE06 gives 4.2.", "At each structure's end our DFT code searched for a lower electronic state, with the net spin free. The atoms were held in that search, so it can miss a state that is lower only once they have moved. For the states that count it found none more than 0.03 eV lower.", "At a charge of +1 the defect was also relaxed from the structure and spin that it has in HSE06, which gave the state that counts, whose gain on relaxing is from there.", "As the Fermi level rises through the gap, the defect's charge goes from +1 to 0, then −1, then −2, then −3. (+1/0) lies 1.79 eV above the valence-band top and 6.21 eV below the conduction-band bottom. (0/−1) lies 2.01 eV above the valence-band top and 5.99 eV below the conduction-band bottom. (−1/−2) lies 2.34 eV above the valence-band top and 5.66 eV below the conduction-band bottom. (−2/−3) lies 2.45 eV above the valence-band top and 5.54 eV below the conduction-band bottom.", "Counting from the valence-band top, the study from r²SCAN's energies, in HSE06's gap of 6.4 eV, has (0/−1) not settled; (−1/−2) unsettled at 0.82 eV; (−2/−3) at 1.74 eV. That puts (−2/−3) 4.71 eV below HSE06's conduction-band bottom. That study's energy at a charge of −2 isn't plain r²SCAN's, whose self-interaction tends to spread a carrier. The trapped hole's energy is taken from its orbital, as calculated in the same structure without that carrier.", "At a charge of −3, it has 8 O at 2.35 to 2.54 Å, where Zr had 8 O at 2.15 to 2.26 Å. At a charge of −2, with one unpaired electron and 67% of the atoms' spin on one O, it has 8 O at 2.36 to 2.55 Å, where Zr had 8 O at 2.15 to 2.26 Å. At a charge of −1, it has 8 O at 2.31 to 2.59 Å, where Zr had 8 O at 2.15 to 2.26 Å, and 2 O atoms have moved 0.7 to 1.0 Å off their sites, and two O have formed a bond of 1.42 Å. At a charge of 0, with one unpaired electron and 69% of the atoms' spin on one O, it has 8 O at 2.31 to 2.57 Å, where Zr had 8 O at 2.15 to 2.26 Å, and 2 O atoms have moved 0.7 to 1.0 Å off their sites, and two O have formed a bond of 1.43 Å. At a charge of +1, with two unpaired electrons and 69% of the atoms' spin on two O, it has 8 O at 2.38 to 2.59 Å, where Zr had 8 O at 2.15 to 2.26 Å, and lies 0.3 Å off the site, and 2 O atoms have moved 0.7 to 0.9 Å off their sites, and two O have formed a bond of 1.43 Å.", "The defect's own relaxation in DD-RSH-CAM gained 0.09 eV at +1, 0.66 eV at 0, 0.17 eV at −1, 0.89 eV at −2 and 0.04 eV at −3. With self-interaction taken out, the study in r²SCAN traps a hole 1.74 eV from the valence-band top, at a charge of −2. Methods can differ by half an eV or more on such a carrier, even on one structure.", "At a charge of −2 the defect can capture an electron from the conduction-band bottom, which frees 5.54 eV. Its luminescence isn't settled, since its levels aren't, so these numbers are only for information. The atoms then move, by 2.2 amu^½ Å in mass-weighted distance, and give 1.56 eV to phonons, so the emission peaks at 3.99 eV. Of that relaxation, 0.30 eV is the correction for the cell's size, mostly for the ions' polarisation beyond it. The motion and its forces are only those within the cell. By the forces that set off that motion, the phonons' mean energy is 84 meV, and so the Huang–Rhys factor is 19. That makes the band 0.85 eV wide at half its height in the cold, and 0.88 eV at 300 K. The two states' parabolas cross 2.6 eV up, which is the classical barrier to capture without light. Any error in DD-RSH-CAM's gap passes into these energies.", "These further numbers aren't settled. States at a charge of +3 and +1 aren't counted, since a rearrangement reached the far half of the cell before the hybrid's own relaxation. If they are counted, then by DD-RSH-CAM's own states, at +3, +1, 0, −1, −2 and −3, (+3/+1) lies 1.16 eV above the valence-band top, and the uncounted state at a charge of +1 misses being stable by 0.54 eV."]}, "run_times": ["HSE06 single point, with a search for lower states, in our DFT code, 2 runs (96 atoms): 385 to 722 s each on 8 vCPUs (AMD EPYC, Intel Xeon).", "HSE06 relaxation, with a search for lower states, in our DFT code, 12 runs (96 atoms): 219 to 5,288 s each on 8 vCPUs (AMD EPYC, Intel Xeon).", "HSE06 band edges of the host in our DFT code (12 atoms): 14 s on 16 vCPUs (AMD EPYC).", "HSE06 relaxation of the host's own cell in our DFT code (12 atoms): 37 s on 8 vCPUs (Intel Xeon).", "HSE06 band edges of the host in our DFT code (12 atoms): 145 s on 8 vCPUs (Intel Xeon).", "DD-RSH-CAM single point, with a search for lower states, in our DFT code, 2 runs (96 atoms): 213 to 680 s each on 8 vCPUs (AMD EPYC).", "DD-RSH-CAM relaxation, with a search for lower states, in our DFT code, 10 runs (96 atoms): 500 to 10,248 s each on 8 vCPUs (AMD EPYC, Intel Xeon).", "DD-RSH-CAM band edges of the host in our DFT code (12 atoms): 18 s on 16 vCPUs (AMD EPYC).", "DD-RSH-CAM relaxation of the host's own cell in our DFT code (12 atoms): 68 s on 8 vCPUs (AMD EPYC).", "DD-RSH-CAM band edges of the host in our DFT code (12 atoms): 216 s on 8 vCPUs (Intel Xeon)."]}